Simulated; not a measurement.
{"formula": "Mg5ZrPd6", "space_group": "Immm", "property": "surface energy and work function", "of": {"face": "(0 1 1)", "terminations": ["Mg, with Pd at 0.49 Å, Mg at 0.96 Å, Pd at 1.42 Å, Mg at 1.90 Å, Pd at 2.39 Å and Zr at 2.86 Å beneath it as cut", "Pd, with Mg at 0.46 Å, Pd at 0.93 Å, Mg at 1.41 Å, Pd at 1.90 Å and Zr at 2.37 Å beneath it as cut"]}, "method": {"name": "r²SCAN on a slab", "program": "dft", "known_error": "In our r²SCAN tests, work functions were 0.2 eV too low on average and up to 0.7 (37 faces of 16 crystals), and five elements' mean surface energies within 21% of measurement; compounds' are untested."}, "notes": ["The surface stress is rough: in our test on one face of a metal, it went from 0.8 to 1.9 N/m with the mesh and the thickness.", "The cut breaks 35.1 Mg–Pd (2.75 to 2.79 Å), 14.6 Pd–Pd (3.13 to 3.23 Å), 11.7 Mg–Mg (3.16 to 3.22 Å) and 2.9 Mg–Zr (3.16 Å) bonds per nm², for the two new faces together.", "The slab's two sides differ, so its energy and stress are their means, and any pair of numbers is in the order of the terminations.", "The slab is bare and stoichiometric. A learned potential (PET-OMat) chose its cut and starting positions, from which r²SCAN relaxed it, with its middle held. A reconstruction may have been missed, and no other thickness was tried."], "values": {"mean_surface_energy_J_per_m2": 1.33, "work_function_eV": [3.34, 4.0], "mean_tensile_surface_stress_averaged_over_directions_N_per_m": 1.2, "outer_atoms_move_out_from_slab_middle_A": [{"Mg": -0.04}, {"Pd": -0.15}]}, "structure": {"cell": {"a": 4.577, "b": 6.321, "c": 13.556}, "sites": [["Mg", "2a", 0, 0, 0], ["Mg", "4i", 0, 0, 0.3313], ["Mg", "4j", 0.5, 0, 0.1669], ["Zr", "2d", 0.5, 0, 0.5], ["Pd", "4h", 0, 0.2521, 0.5], ["Pd", "8l", 0, 0.2513, 0.1657]], "relaxed_in": "r²SCAN", "starting_structure": "a calculated one from the Alexandria database", "slab": {"atoms": 24, "thickness_A": 11.5, "surface_cell": {"a": 4.58, "b": 7.82, "gamma": 73.0}}}, "ground_state": {"method": "r²SCAN", "program": "dft", "energy_above_hull_meV_per_atom": 2, "magnetic_order": "none"}, "notes_on_the_results": {"notes": ["Another cut of this face gives 1.33 J/m²."]}, "run_times": {"this_property": ["The learned potential PET-OMat, first guess at the structure, which DFT may not use (12 atoms): 7 s on 4 vCPUs (AMD EPYC).", "The learned potential PET-OMat, screening and relaxations of candidate slabs, 3 runs (at most 112 atoms): from 28 s (1 face) to 4.4 min (15 faces) on 16 vCPUs, summing to 5.9 min.", "r²SCAN relaxation in a fixed cell, 4 runs (cell with vacuum): from 18 s (24 atoms, 48 k-points, 5 steps) to 1.7 min (48 atoms, 20 k-points, 4 steps) on 16 vCPUs, summing to 3.5 min.", "r²SCAN single point, 8 runs: from 23 s (24 atoms, 108 k-points, cell with vacuum) to 1.7 min (12 atoms, 1,044 k-points) on 16 vCPUs, summing to 6.3 min.", "Together these used 4.2 vCPU-hours.", "These runs were for 4 cuts of its faces together."]}}